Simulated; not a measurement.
{"formula": "YSF", "space_group": "C2/m", "property": "electric field gradients and quadrupole couplings", "method": {"name": "r²SCAN", "program": "dft", "known_error": "In our tests on 74 crystals, 83 quadrupole couplings of various elements lay typically 10% from the measured ones, and within 25% four times in five, though small ones can be far off."}, "notes": ["The gradients are for atoms at rest. Vzz is the tensor's principal value of largest size. A coupling is the size of eQVzz/h, for the isotope's tabulated quadrupole moment Q (Stone, IAEA, INDC(NDS)-0833, 2021).", "The remaining notes are on the crystal's structure and ground state.", "The gap in r²SCAN is typically 20 to 30% too narrow, by our tests."], "caution": "The crystal's structure or ground state is in some doubt; see the notes after the results.", "values": {"sites": {"Y": {"Vzz_1e21_V_per_m2": -1.96, "asymmetry": 0.55}, "S": {"Vzz_1e21_V_per_m2": -1.29, "asymmetry": 0.39, "Vzz_axis": "towards a neighbouring Y", "isotope": "33S", "quadrupole_coupling_size_MHz": 2.17, "highest_NQR_line_MHz": 1.11}, "F": {"Vzz_1e21_V_per_m2": -4.65, "asymmetry": 0.12}}}, "structure": {"cell": {"a": 9.191, "b": 3.932, "c": 6.689, "beta": 105.28}, "sites": [["Y", "4i", 0.199, 0, 0.2472], ["S", "4i", 0.109, 0, 0.8247], ["F", "4i", 0.3397, 0, 0.5886]], "relaxed_in": "r²SCAN", "starting_structure": "a calculated one from the Alexandria database"}, "ground_state": {"method": "r²SCAN", "program": "dft", "energy_above_hull_meV_per_atom": 70, "magnetic_order": "none"}, "notes_on_the_results": {"notes": ["By Löwdin's projections, S's p orbital along the axis of Vzz holds 1.64 electrons, and the two across it 1.62 each on average. These counts move charge from anions to cations, so they compare only between sites with like neighbours, and to about 0.03 electron. In our tests an imbalance of under 0.2 electron followed the gradient poorly.", "The remaining notes are on the crystal's structure and ground state.", "The crystal lies 70 meV per atom above another structure of this formula, one from the Materials Project in space group P4/nmm."]}, "run_times": {"this_property": ["r²SCAN single point with electric field gradients (6 atoms, 384 k-points): 15 s on 4 vCPUs (Intel Xeon).", "r²SCAN single point (6 atoms, 384 k-points): 19 s on 4 vCPUs (Intel Xeon).", "Together these used 2.3 vCPU-minutes."]}}